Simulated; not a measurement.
{"material": "amorphous Ge₄₀Te₃₁S₂₉", "family": "selector and phase-change alloys", "design": {"base": "Ge", "second": "S", "second_percent": 29, "third": "Te", "third_percent": 31, "fourth": null, "fourth_percent": 0}, "nominal_atomic_percent": {"Ge": 40.0, "S": 29.0, "Te": 31.0}, "method": "One cell of this glass, which learned potentials quenched from the melt and DFT then relaxed. One cell's values scatter about the glass's. The melts were cooled under a load, which was chosen to bring six trial glasses near their measured densities. So fast a quench leaves more disorder than a real glass has, and the composition may really crystallise or unmix. VASP then calculated the cells in r²SCAN+rVV10 at one k-point, without spin. A cell counts as relaxed if no force is over 0.15 eV/Å. A learned potential proposes how the ions follow a strain or a field, and directions in which it slides are pinned. That can leave one cell's modulus a fifth too high. The moduli are Voigt's averages, an upper bound. Neighbours are counted within 0.4 Å of the sum of their covalent radii but not across four-membered rings, and their means are over the atoms. The mean bond length averages each kind of bond's median. The formation energy is from the elements' crystals and molecules, whose runs had their own cutoff and k-meshes, with no correction. The electrons' responses are plain r²SCAN's. The spectrum is of independent electrons on a finer mesh, with the empty bands raised by HSE06's shift. Tauc's line is fitted where α is 100,000 to 400,000 per cm. The index is at 1550 nm, from that spectrum alone. The index leaves out the defects' absorption, below the Tauc gap or under 0.25 eV in r²SCAN. A nearly gapless cell's index can be a fifth from the others'.", "check_against_measurements": {"summary": "Against measurements on chalcogenide films and glasses, this method's mean error, and its root-mean-square error in a change, were: density 3% low and 4% (32 cases, and 1 with no value); Young's modulus 14% low and 20% (32 cases); index 7% high and 11% (18 cases); dielectric constant κ 4% high and 24% (8 cases, and 2 with no value); Tauc gap 22% low and 29% (27 cases). Over amorphous materials of all sorts, they were 1% high and 2% for 50 bond lengths, and 1% high and 13% for 53 coordination numbers. Between like materials the Tauc gap did no better than predicting no change. There were too few cases to judge dielectric constant κ. No formation energy or thermal conductivity was compared.", "properties": {"density": {"bar": "met", "least_change_taken_as_resolved": "10%"}, "Young's modulus": {"bar": "missed, with an error in a change of 20%, against a bar of 13% and 44% for predicting no change", "least_change_taken_as_resolved": "22%"}, "refractive index": {"bar": "missed, with an error in a change of 11%, against a bar of 3.5% and 22% for predicting no change", "least_change_taken_as_resolved": "13%"}, "mean bond length": {"bar": "missed, with an error in a change of 2.7% among films, against a bar of 2% and 22% for predicting no change", "least_change_taken_as_resolved": "4%"}, "mean coordination number": {"bar": "missed, with an error in a change of 13% (15% among films), against a bar of 10% and 69% for predicting no change", "least_change_taken_as_resolved": "17%"}}, "failed": {"Tauc gap, between like materials": "an error in a change of 29%, against a bar of 9% and 24% for predicting no change"}}, "atoms_in_the_cell": {"Ge": 40, "S": 29, "Te": 31}, "density_g_per_cm3": 4.351, "youngs_modulus_gpa": 24.162, "mean_coordination": 2.84, "mean_bond_length_angstrom": 2.47, "formation_energy_ev_per_atom": -0.089, "bulk_modulus_gpa": 15.526, "shear_modulus_gpa": 9.738, "failures": [], "structure_from_the_learned_potential": {"cubic_cell_side_angstrom": 14.292, "positions_angstrom": {"Ge": [[7.965, 14.049, 11.398], [5.53, 7.791, 1.242], [13.874, 11.118, 9.416], [13.34, 9.671, 13.423], [9.438, 2.008, 3.91], [5.961, 13.871, 4.146], [2.559, 2.706, 12.91], [5.077, 9.079, 11.895], [5.297, 11.589, 11.362], [12.663, 13.068, 14.137], [13.333, 9.605, 1.688], [4.348, 10.198, 3.762], [6.272, 5.95, 12.668], [8.43, 9.136, 2.834], [10.445, 11.149, 7.624], [7.471, 10.038, 6.113], [4.162, 5.869, 11.38], [12.483, 4.657, 2.484], [8.722, 13.658, 0.454], [4.476, 10.226, 8.139], [8.648, 4.306, 8.719], [6.738, 3.708, 10.192], [8.721, 7.713, 8.502], [12.645, 8.971, 9.72], [4.426, 2.991, 4.554], [0.016, 0.027, 12.835], [12.727, 2.717, 5.213], [4.023, 5.689, 2.241], [2.063, 9.097, 3.382], [7.733, 12.251, 5.078], [1.638, 1.71, 6.372], [4.503, 0.803, 11.824], [10.134, 3.939, 2.603], [3.401, 14.264, 3.616], [11.374, 1.642, 12.217], [10.113, 7.31, 2.353], [11.01, 4.757, 13.796], [9.272, 3.347, 5.969], [0.916, 8.906, 6.963], [1.599, 12.847, 6.603]], "S": [[1.247, 8.892, 1.327], [7.66, 0.844, 13.276], [1.544, 10.316, 8.599], [13.062, 4.403, 0.327], [4.159, 8.531, 13.864], [9.458, 3.519, 0.529], [6.814, 10.021, 8.197], [7.482, 4.147, 12.21], [6.377, 5.745, 0.559], [3.638, 2.04, 2.68], [7.551, 11.848, 11.433], [8.892, 5.672, 3.262], [4.759, 4.564, 9.615], [9.415, 2.325, 7.954], [4.434, 12.213, 9.431], [2.704, 3.598, 5.887], [11.304, 4.371, 5.694], [1.279, 0.203, 4.69], [2.569, 0.37, 7.832], [5.429, 4.862, 3.872], [2.559, 1.523, 10.982], [10.925, 3.787, 11.778], [13.899, 2.329, 7.076], [3.738, 7.913, 10.485], [4.443, 13.087, 12.838], [14.051, 3.501, 3.573], [13.456, 1.525, 11.417], [4.73, 2.358, 13.393], [7.366, 9.174, 0.875]], "Te": [[7.443, 8.05, 11.662], [6.209, 1.015, 9.798], [12.545, 7.094, 3.36], [13.304, 7.624, 11.772], [6.309, 8.357, 4.479], [9.461, 11.524, 3.235], [7.574, 1.021, 2.37], [8.887, 13.206, 7.211], [10.333, 0.009, 10.473], [13.132, 7.453, 7.648], [10.507, 5.949, 9.458], [1.956, 5.186, 12.566], [0.305, 10.332, 4.835], [2.057, 6.627, 4.244], [9.903, 8.959, 6.166], [11.495, 11.338, 12.642], [1.506, 10.724, 12.988], [11.527, 0.553, 4.348], [12.755, 12.385, 7.455], [2.657, 12.435, 1.898], [10.241, 7.224, 14.03], [7.654, 5.319, 6.555], [6.057, 1.567, 5.975], [10.112, 9.79, 9.888], [1.246, 1.353, 0.381], [11.174, 0.834, 0.449], [1.141, 12.661, 11.096], [4.18, 11.848, 5.882], [3.179, 7.578, 6.612], [5.356, 11.631, 1.816], [13.658, 12.38, 2.088]]}}, "structure_relaxed_by_dft": {"cubic_cell_side_angstrom": 14.38, "positions_angstrom": {"Ge": [[7.924, 14.103, 11.449], [5.762, 7.789, 1.321], [13.999, 11.152, 9.541], [13.512, 9.607, 13.6], [9.475, 2.11, 3.895], [6.1, 13.904, 4.187], [2.54, 2.663, 13.012], [5.059, 9.115, 12.101], [5.247, 11.612, 11.489], [12.726, 13.049, 14.313], [13.497, 9.635, 1.803], [4.428, 10.265, 4.039], [6.329, 5.967, 12.731], [8.733, 9.269, 2.944], [10.499, 11.319, 7.769], [7.635, 10.181, 5.942], [4.171, 5.905, 11.531], [12.58, 4.563, 2.318], [8.733, 13.658, 0.496], [4.744, 10.281, 8.107], [8.553, 4.384, 8.738], [6.662, 3.692, 10.2], [8.771, 7.933, 8.425], [12.693, 9.057, 9.898], [4.446, 3.011, 4.462], [14.316, 14.259, 12.898], [12.811, 2.814, 5.192], [4.087, 5.898, 2.28], [2.137, 9.329, 3.547], [8.077, 12.347, 4.773], [1.611, 1.778, 6.373], [4.469, 0.779, 11.855], [10.172, 4.028, 2.538], [3.448, 14.368, 3.832], [11.348, 1.486, 12.248], [10.346, 7.498, 2.078], [11.009, 4.64, 13.727], [9.345, 3.467, 5.963], [0.833, 8.948, 7.11], [1.577, 13.023, 6.723]], "S": [[1.374, 9.038, 1.461], [7.683, 0.807, 13.319], [1.554, 10.314, 8.733], [13.077, 4.215, 0.146], [4.255, 8.455, 14.08], [9.457, 3.491, 0.479], [7.071, 10.453, 8.096], [7.441, 4.108, 12.222], [6.52, 5.744, 0.527], [3.604, 2.001, 2.667], [7.501, 11.894, 11.534], [9.1, 5.89, 3.137], [4.69, 4.632, 9.71], [9.431, 2.453, 7.968], [4.433, 12.192, 9.531], [2.716, 3.637, 5.809], [11.394, 4.477, 5.673], [1.141, 0.172, 4.83], [2.548, 0.5, 7.889], [5.503, 4.868, 3.782], [2.53, 1.548, 11.043], [10.883, 3.607, 11.722], [13.987, 2.507, 7.073], [3.656, 7.962, 10.716], [4.364, 13.153, 12.903], [14.147, 3.468, 3.502], [13.441, 1.351, 11.463], [4.726, 2.295, 13.461], [7.494, 9.25, 0.994]], "Te": [[7.409, 8.1, 11.68], [6.155, 0.955, 9.817], [12.773, 7.043, 3.035], [13.553, 7.643, 11.821], [6.101, 8.375, 4.834], [9.952, 11.716, 2.996], [7.616, 1.049, 2.377], [9.033, 13.351, 6.984], [10.297, 14.257, 10.487], [13.119, 7.558, 7.817], [10.252, 6.067, 9.728], [1.989, 5.178, 12.758], [0.264, 10.427, 5.008], [2.079, 6.785, 4.266], [10.099, 9.174, 6.159], [11.577, 11.243, 12.89], [1.529, 10.791, 13.308], [11.594, 0.66, 4.353], [12.839, 12.58, 7.72], [2.677, 12.567, 2.037], [10.265, 7.099, 13.837], [7.71, 5.456, 6.518], [6.062, 1.619, 5.948], [10.153, 9.792, 10.057], [1.232, 1.202, 0.333], [11.191, 0.749, 0.428], [1.194, 12.606, 11.211], [4.261, 12.071, 5.983], [3.019, 7.591, 6.745], [5.291, 11.526, 1.942], [13.77, 12.513, 2.197]]}}, "run_times": ["melt and quench on a learned NEP in LAMMPS, and an anneal on PET-MAD-S 1.6, 6 runs (100 atoms): 952 to 2,401 s each on 4 vCPUs (AMD EPYC).", "r²SCAN+rVV10 relaxation in VASP, 6 runs (100 atoms): 838 to 1,718 s each on 16 vCPUs (AMD EPYC, Intel Xeon).", "r²SCAN response to a field in VASP, 4 runs (100 atoms): 2,607 to 3,549 s each on 16 vCPUs (AMD EPYC).", "r²SCAN+rVV10 force constants in VASP, 4 runs (100 atoms): 312 to 833 s each on 16 vCPUs (AMD EPYC, Intel Xeon).", "r²SCAN+rVV10 elastic constants in VASP, 6 runs (100 atoms): 1,106 to 1,718 s each on 16 vCPUs (AMD EPYC).", "HSE06 levels in VASP, 4 runs (100 atoms): 155 to 277 s each on 16 vCPUs (AMD EPYC, Intel Xeon).", "r²SCAN optical spectrum in VASP, 4 runs (100 atoms): 691 to 909 s each on 16 vCPUs (AMD EPYC)."]}